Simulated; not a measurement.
{"formula": "Nb3S5", "space_group": "P1", "property": "plasma frequency and Fermi velocity", "method": {"name": "r²SCAN", "program": "The DFT code and BoltzTraP2 26.3.1", "known_error": "In our tests on 28 metals, its plasma frequencies missed the measured ones by 13% in the median and were mostly too high, most of all in the magnets Fe and FeSn, at 1.7 and 2.6 times the measured."}, "notes": ["BoltzTraP2 interpolated the bands from 2900 irreducible k-points. The sums over the Fermi surface are at 300 K, without spin–orbit coupling. The plasma frequency is Drude's, unscreened. All electrons are taken to have one mean free path λ, which isn't calculated. Correlations that make electrons heavier are left out."], "caution": "Some of these results are doubtful; see the notes after them.", "values": {"plasma_frequency_eV": 0.48, "rms_fermi_velocity_1e5_m_per_s": 1.9, "resistivity_times_mean_free_path_1e-16_ohm_m2": 441, "lowest_plasma_frequency_eV": 0.42, "highest_plasma_frequency_eV": 0.53, "resistivity_times_mean_free_path_along_best_axis_1e-16_ohm_m2": 361, "resistivity_times_mean_free_path_along_worst_axis_1e-16_ohm_m2": 544}, "structure": {"cell": {"a": 5.837, "b": 7.149, "c": 7.919, "alpha": 108, "beta": 97.22, "gamma": 105.68}, "sites": [["Nb", "1a", 0, 0, 0], ["Nb", "1a", 0.075, 0.3157, 0.7797], ["Nb", "1a", 0.198, 0.3944, 0.4002], ["Nb", "1a", 0.4053, 0.7923, 0.7971], ["Nb", "1a", 0.5998, 0.1948, 0.193], ["Nb", "1a", 0.8028, 0.5901, 0.5963], ["S", "1a", 0.0359, 0.6514, 0.9101], ["S", "1a", 0.1036, 0.9505, 0.6919], ["S", "1a", 0.2344, 0.0425, 0.2971], ["S", "1a", 0.3025, 0.3557, 0.0935], ["S", "1a", 0.4516, 0.4376, 0.7014], ["S", "1a", 0.5009, 0.7467, 0.495], ["S", "1a", 0.6345, 0.8435, 0.0995], ["S", "1a", 0.7029, 0.1535, 0.8903], ["S", "1a", 0.8197, 0.2239, 0.4875], ["S", "1a", 0.9032, 0.5509, 0.2964]], "relaxed_in": "r²SCAN", "starting_structure": "a calculated one from the Materials Project"}, "ground_state": {"method": "r²SCAN", "program": "dft", "energy_above_hull_meV_per_atom": 0, "magnetic_order": "none"}, "notes_on_the_results": {"notes": ["The plasma frequency is 0.53 eV at 26° from the normal to the bc plane, 0.47 at 37° from the normal to the ac plane and 0.42 at 38° from c, with a root mean square of 0.48.", "The resistivity times λ is 361 × 10⁻¹⁶ Ω m² at 25° from the normal to the bc plane, 454 at 43° from the normal to the ab plane and 544 at 41° from b, with a harmonic mean of 441.", "In this method it has few carriers, whose number rests on a slight overlap of the bands, so these figures are only rough.", "The remaining notes are on the crystal's structure and ground state.", "The ground state's bands, in r²SCAN, touch or overlap only slightly, and that functional can close a real gap."]}, "run_times": {"this_property": ["r²SCAN single point with band energies, 8 runs (16 atoms, 175 k-points): from 22 s (bands at 136 k-points) to 2.7 min (bands at 1,450 k-points) on 16 vCPUs, summing to 12 min.", "BoltzTraP2, band interpolation and Boltzmann transport, 4 runs (16 atoms, 4 bands): from 2 s (136 irreducible k-points) to 45 s (2,900 irreducible k-points) on 4 vCPUs (Intel Xeon), summing to 54 s.", "Together these used 3.2 vCPU-hours."]}}